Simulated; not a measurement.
{"step": "Co(iPr-dad)2* → Co(iPr-dad)* + iPr-dad*", "covered_by": "I*, 6 in the cell, or 4.0 a nm²", "abbreviations": {"iPr-dad": "1,4-diisopropyl-1,4-diazabutadiene, C8H16N2"}, "face": "CoSi₂(111)", "about": "Part of a network of reactions for the thermal atomic layer deposition of CoSi2 on itself. The slab was cut from the crystal at rev-vdW-DF2's lattice (a = 5.349 Å), and is 10.7 Å thick, with its lowest 50% of atoms held and Si outermost. In rev-vdW-DF2 it had the lowest surface energy of 18 endings of 9 low-index faces that aren't polar, each in its smallest cell, at chemical potentials midway between those of the film's equilibria with its two neighbouring solids. In rev-vdW-DF2's tests of this slab with Cl, CO and an adatom, a finer k-mesh than the energies' moved an energy of adsorption by up to 0.02 eV (1.6%), a wider cell (where the site was the same) by 0.01 eV (1.2%), and more held layers by 0.09 eV (7.5%), where the percentages are of those energies' mean size.", "method": "Plane-wave PAW DFT in our DFT code. rev-vdW-DF2 made the structures and vibrations, from starts that learned potentials proposed, and r²SCAN+rVV10, optB88-vdW and RPBE are single points on those structures. optB88-vdW is close kin to rev-vdW-DF2, so their agreement shows little. RPBE has no dispersion, so it binds large fragments too weakly, to the slab and to each other. A star marks what is adsorbed. Energies are electronic, with no zero-point energy unless they say so. PET-MAD ran with D3 dispersion. The slab is Co48Si96, with its lowest 72 atoms held, in a cell of 1.49 nm² by 35 Å, with a dipole correction. Its k-mesh is 2×2 shifted for structures and 3×3 shifted for energies, which are extrapolated from a Gaussian smearing of 0.2 eV. Each energy had a search for lower electronic states. rev-vdW-DF2's also tested for a magnet, and the other methods have spin only where it found one. In a bond or a structure the slab's atoms are marked (s) and the layer's (l), and z is from the slab's highest atom under the layer alone. Atoms count as bonded within 1.22 times the sum of their covalent radii plus 0.1 Å, and hollows of different stacking aren't told apart. Wavenumbers are with the slab held still, so by the reduced mass the stretch of a bond to one of its atoms is too low, by up to about half where that atom is much the lighter. The layer is held still too, so the stretch of a heavy atom's bond to one of its light atoms can be several times too low. The layer's copies are spectators, and whatever the equation names is added to them. Every structure has that same count, which stay whole on the slab but are arranged anew, and its energy is taken against the layer alone, as its own search arranged it, which needn't be the lowest way. What is added can squeeze the spectators into the rest of a small cell, which can cost more than on a wide face at this coverage. Only a metal atom that is added, bare or in a complex, may bond to spectators, and not if one of its ligands is their like. Any other bond to one counts as another species, and so as another step. Whether such a layer would form, or last at a process's temperature, isn't tested here. Each reactant and product is at its lowest found, in a cell of its own with the whole layer. But Co(iPr-dad)2* was sought by landing the free molecule, so a lower form may lie behind a barrier. A path may pass through such a form, and the values still count from the given one.", "the_layer_alone_in_rev-vdW-DF2": {"copies_by_their_bonds": {"I to 1 Co and 1 Si": 6}}, "search": "The learned potential PET-MAD began 32 scans, tried tops in 176 further arrangements of the spectators, and refined the lowest. DFT tried 2 of its lowest paths, and a lower one may exist. Moves between sites, of the spectators too, are taken to be faster than the step.", "known_errors": ["Against 15 barriers of small molecules on Ru, Rh, Ir and NiAl, derived from measurements (three are those of functionals that match molecular beams, one of them RPBE), the mean absolute error was 0.41 eV (46% of the mean size) in rev-vdW-DF2, 0.50 (55%) in r²SCAN+rVV10, 0.35 (39%) in optB88-vdW and 0.16 (18%) in RPBE. On average rev-vdW-DF2 put the 7 from the gas 0.56 eV (77%) too low, the 5 splittings on the surface 0.29 eV (31%) too low and the 3 recombinations 0.28 eV (22%) too high. In rev-vdW-DF2, 29 differences between them of over 0.2 eV (0.87 on average) were 58% off, and 86% had the right sign. So rev-vdW-DF2 missed our pass mark (0.2 eV and 25%, with differences under 50% off and 85% right in sign). RPBE met it. Trends between faces are barely tested. No measured case had a halogen, a precursor or a large ligand, or was on Mo or a silicide.", "In all 26 whole reactions that were checked against tabulated enthalpies (of metal halides, carbonyls and RuO₄), all four methods put the way from the gaseous precursor to the film too far uphill, by a mean 1.6 to 1.9 eV a molecule (47% to 57% of the mean size). Their spread doesn't show this error, and how it's shared among the steps is unknown.", "That check is of clean faces. Among spectators only two values were checked, water's binding among O on Ru and CO's barrier to burning among O on Rh (with 0.44 of a layer, against the measured 0.5), and the mean absolute error was 0.18 eV (20% of the mean size) in rev-vdW-DF2, 0.33 (37%) in r²SCAN+rVV10, 0.18 (21%) in optB88-vdW and 0.27 (30%) in RPBE. These are too few for a pass.", "A lower arrangement may exist. A fragment that is no step's reactant has seldom had such a start.", "Of 161 random states and tops on covered faces, a search twice as long from another seed found one lower by over 0.1 eV for 29 (18%), by 1.12 eV at most, and only a higher one for 25. It found one for 1 of the 2 that had none.", "In 14 random cases with no spin in the narrower cells, VASP's r²SCAN+rVV10 gave the saddles' heights over their two ends within 0.008 eV of this program's on average (1.0% of their mean size), and 0.04 eV at worst."], "outcome": "On the lowest proposed path DFT couldn't converge this step's saddle, so the barrier is only an estimate, which may be too high or too low. The top is no stationary point: DFT relaxed it with its reacting coordinates held where PET-MAD's path was highest, and with springs on any other bond within the adsorbate that was about to part. Its distances from the slab were held too, as a first relaxation slid away from that point or was otherwise unsound. ", "top_above_the_reactants_eV": {"clean": {"rev-vdW-DF2": 0.62, "r²SCAN+rVV10": 0.35, "optB88-vdW": 0.59, "RPBE": 0.52}}, "top_above_the_free_molecule_eV": {"clean": {"rev-vdW-DF2": -0.88, "r²SCAN+rVV10": -1.09, "optB88-vdW": -1.12, "RPBE": 0.93}}, "in_rev-vdW-DF2": {"apart": {"Co(iPr-dad)2*": "it lies clear of the slab; Co to a spectator's I"}, "at_the_top": {"bonds_to_the_slab_Å": {"Co1–Si(s)": [2.68]}, "own_bonds_Å": {"C2–C6": 1.53, "C6–C8": 1.52, "Co1–N12": 1.93, "C6–N12": 1.5, "N12–C13": 1.31, "C13–C15": 1.44, "C15–N17": 1.28, "N17–C18": 1.46, "C18–C20": 1.53, "C18–C24": 1.53, "C28–C32": 1.53, "C32–C34": 1.51, "Co1–N38": 1.92, "C32–N38": 1.46, "N38–C39": 1.31, "C39–C41": 1.42, "Co1–N43": 1.91, "C41–N43": 1.31, "N43–C44": 1.46, "C44–C46": 1.52, "C44–C50": 1.52}, "bader_charge_e": 0.37, "bader_charges_e": {"Co1": 0.84, "C2": 0.01, "C6": 0.29, "C8": 0.01, "N12": -1.09, "C13": 0.55, "C15": 0.65, "N17": -1.06, "C18": 0.36, "C20": 0.02, "C24": 0.03, "C28": 0.02, "C32": 0.35, "C34": 0.01, "N38": -1.09, "C39": 0.56, "C41": 0.54, "N43": -1.08, "C44": 0.34, "C46": 0.02, "C50": 0.01}, "work_function_eV": {"the_layer_alone": 4.58, "with_it": 3.64}, "moment_of_the_cell_μB": 1.6, "wavenumbers_cm-1": "39 46 50 52 56 59 72 75 81 92 105 107 108 119 124 131 135 146 174 195 209 212 223 228 232 240 251 256 266 280 283 296 305 319 333 335 342 354 370 389 406 407 436 455 481 498 504 527 547 579 588 686 711 784 796 829 838 848 864 868 896 898 902 903 917 924 925 930 935 941 947 967 1002 1027 1057 1094 1099 1106 1113 1121 1124 1132 1138 1144 1156 1157 1164 1249 1265 1269 1277 1286 1287 1301 1303 1321 1336 1339 1340 1345 1353 1356 1360 1363 1367 1370 1401 1415 1418 1422 1426 1428 1431 1434 1434 1439 1441 1443 1447 1450 1450 1453 1457 1458 1510 1537 1624 2863 2874 2889 2906 2927 2930 2934 2939 2939 2942 2942 2951 2952 2996 3002 3002 3003 3005 3007 3013 3013 3017 3018 3021 3025 3026 3026 3030 3055 3057 3073 3089", "to_the_nearest_spectators_Å": ["H33–I(l) 2.68", "H40–I(l) 2.81", "H11–I(l) 2.83"]}}, "notes": ["The two faces' tops are bound in unlike ways, so their difference includes a change of path.", "In RPBE the reactant lies above the free molecule at this structure, so barriers and rates from that state mean little there."], "notes_on_the_results": {"doubts": ["Another path has a saddle in rev-vdW-DF2, at +0.67 eV from this top."]}, "run_times": ["a search for a fragment's layers with the learned potential PET-MAD (158 atoms): 3,680 s on 16 vCPUs (AMD EPYC).", "anneals by molecular dynamics, and relaxations with a learned potential, and not DFT (150 atoms): 153 s on one shared H100.", "relaxations with a learned potential, and not DFT (150 atoms): 2 s on one shared H100.", "rev-vdW-DF2 relaxation of a slab in our DFT code, 4 runs (150 atoms): 108 to 171 s each on 16 vCPUs (AMD EPYC).", "rev-vdW-DF2 single point on a slab in our DFT code, with a search for lower electronic states, 3 runs (150 atoms): 81 to 1,124 s each on 16 vCPUs (AMD EPYC).", "a search for a fragment's poses with the learned potential PET-MAD (197 atoms): 2,518 s on 16 vCPUs (AMD EPYC).", "a search for a step's saddles with the learned potential PET-MAD, 3 runs (197 to 203 atoms): 7,589 to 11,835 s each on 16 vCPUs (AMD EPYC, Intel Xeon).", "a search for a fragment's poses among spectators with the learned potential PET-MAD (203 atoms): 1,219 s on 16 vCPUs (AMD EPYC).", "rev-vdW-DF2 search for a saddle and its ends in our DFT code, with the learned potential PET-MAD choosing the steps, 4 runs (203 atoms): 1,058 to 16,751 s each on 16 vCPUs (AMD EPYC, Intel Xeon).", "r²SCAN+rVV10 single point on a slab in our DFT code, with a search for lower electronic states (150 atoms): 535 s on 16 vCPUs (AMD EPYC).", "optB88-vdW single point on a slab in our DFT code, with a search for lower electronic states (150 atoms): 151 s on 16 vCPUs (AMD EPYC).", "RPBE single point on a slab in our DFT code, with a search for lower electronic states (150 atoms): 109 s on 16 vCPUs (AMD EPYC).", "rev-vdW-DF2 relaxation of a held top in our DFT code, with the learned potential PET-MAD choosing the steps (203 atoms): 355 s on 16 vCPUs (AMD EPYC).", "rev-vdW-DF2 single point on a slab in our DFT code, with a search for lower electronic states (203 atoms): 584 s on 32 vCPUs (Intel Xeon).", "r²SCAN+rVV10 single point on a slab in our DFT code, with a search for lower electronic states (203 atoms): 1,241 s on 32 vCPUs (AMD EPYC).", "optB88-vdW single point on a slab in our DFT code, with a search for lower electronic states (203 atoms): 594 s on 32 vCPUs (Intel Xeon).", "RPBE single point on a slab in our DFT code, with a search for lower electronic states (203 atoms): 447 s on 32 vCPUs (Intel Xeon).", "rev-vdW-DF2 force constants of an adsorbate by finite differences in our DFT code, 9 runs (203 atoms): 2,167 to 6,818 s each on 16 vCPUs (AMD EPYC, Intel Xeon)."]}